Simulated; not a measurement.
{"material": "amorphous SiO₂/largely crystalline HfO₂ with an oxide layer of 75% Sr and 25% B", "family": "dipole layers between amorphous silica and largely crystalline hafnia", "design": {"dopant": "B", "codopant": "Sr", "share": 75}, "added_cations_1e14_per_cm2": {"B": 1.81, "Sr": 5.44}, "method": "Learned potentials made this structure. NEP89 quenched the two films, and PET-MAD relaxed them, and then, with every mass set to 25 u, melted the middle of the stack at 5000 K, held it at 3200 K for 4.5 ps, cooled it to 1400 K in 9 ps and then to 100 K, and relaxed it. r²SCAN at 500 eV (PAW, Γ point, dipole correction) then relaxed it for up to 12 steps, towards 0.12 eV/Å. Atoms tagged 0 stayed where the potentials put them, and those tagged 2 moved as one body. The undoped stacks' and crystalline oxides' values were calculated beforehand in the DFT code, with the same PAW files. A threshold shift is the vacuum step of a blank, which is the same stack with a layer of HfO₂, less this stack's.", "check_against_measurements": "This method missed its check: for six elements, differences between mean shifts were 0.32 V off, where 0.25 was allowed and predicting no change gives 0.44. That supports a large change's direction, and not its size. The other quantities are unchecked. No measured shift was compared for B. Measured with Sr alone, in other stacks: the most negative of five caps of unknown dose (Kirsch et al., Applied Physics Letters, 2008), whose shifts were 0.25 to 0.6 V in size (Sivasubramani et al., VLSI Symposium 2007).", "limits": "There is no silicon channel, gate metal or fixed charge, and the layer was put at the interface by hand. The potentials have no explicit long-range electrostatics. PET-MAD's energies favour large dipoles more than r²SCAN's do, so it probably exaggerates differences between layers. The slab's free faces can set its gap. The melt's height is fixed by an assumed volume for each oxide, which the added thickness mostly repeats.", "note": "This is one small glass. Its step scatters from glass to glass by 0.6 to 1.2 V, depending on the layer, so only the mean of many is a prediction. A state's shares are as the DFT code divides it among the atoms, and another division would give other shares.", "zero_of_the_shifts": "The blank only adds HfO₂ to HfO₂, which should shift nothing, yet its vacuum step lies 0.26 ± 0.05 V from that of the stack with no layer, for an unknown cause. So the zero of these shifts is unsure by about that much, and those from the blank were mostly more negative than the measured ones.", "threshold_shift_of_all_cells_V": {"mean": -0.932, "standard_error": 0.089, "cells": 127, "mean_from_the_stack_with_no_layer": -0.661}, "r2SCAN": {"vacuum_step_hafnia_less_silica_eV": -1.126, "slab_gap_eV": 3.575, "highest_filled_state_shares": {"O": 0.95, "Si": 0.0, "Hf": 0.02, "B": 0.0, "Sr": 0.02}, "lowest_empty_state_shares": {"O": 0.4, "Si": 0.0, "Hf": 0.59, "B": 0.0, "Sr": 0.01}, "threshold_shift_V": -0.367, "largest_force_left_eV_per_angstrom": 0.103, "dopants": {"B": {"effective_coordination_number": 2.94, "oxygen_bond_angstrom": 1.373, "share_of_its_oxygens_on_Si": 0.0, "share_of_its_oxygens_on_Hf": 0.83}, "Sr": {"effective_coordination_number": 4.99, "oxygen_bond_angstrom": 2.551, "share_of_its_oxygens_on_Si": 0.3, "share_of_its_oxygens_on_Hf": 0.7}}, "Si_O_Si_bridges": 46, "oxygens_on_one_Si": 5, "O_O_bonds": 0}, "HSE06_on_that_structure": {"vacuum_step_hafnia_less_silica_eV": -1.284, "slab_gap_eV": 4.569}, "structure_from_the_learned_potentials": {"cell_angstrom": [10.5, 10.5, 29.0], "elements": "O Si Si O O Si Si O O Si O O Si O O O O O Si O O O O O O O O O Si O O Si O O O Si Si O O O Si O O O Si O O Si O O Si Si Si O Si O O O O Si O O Si Si Si O Si Si O O O O Hf Hf O Hf Hf O O O Hf Hf O O O O O O O O O O Hf O O O Hf Hf Hf O O O O O O Hf O Hf O O O O O O O O O Hf Hf Hf O O O Hf O O O Hf O O Hf Hf Hf O O Hf O O Hf O O Hf O Hf O O O O B Sr Sr Sr Sr O Sr O B O Sr O O", "tags": "10001011111010010011000010101010111011110000100001011100011010100010011012111211221212221212222112122111222112121122222121111112121121222211112211111111111111111", "positions_angstrom": [[10.422, 10.472, 10.092], [2.773, 7.508, 6.097], [5.548, 6.995, 6.902], [3.584, 1.217, 7.842], [2.797, 1.056, 10.531], [3.217, 6.475, 8.608], [0.037, 4.347, 12.597], [2.819, 1.34, 13.311], [4.842, 10.231, 9.777], [5.144, 9.406, 11.163], [8.454, 2.375, 9.286], [2.497, 7.604, 7.697], [2.689, 0.39, 12.021], [8.548, 8.969, 5.94], [0.393, 4.509, 6.676], [0.872, 7.714, 12.197], [6.854, 7.806, 7.414], [10.115, 5.268, 9.039], [4.011, 1.12, 9.422], [5.675, 5.936, 12.911], [9.142, 8.653, 8.51], [6.147, 5.694, 6.14], [2.276, 0.732, 5.71], [8.913, 0.657, 7.477], [0.873, 3.177, 13.356], [10.33, 0.14, 5.332], [1.268, 10.172, 12.211], [8.212, 4.478, 7.383], [0.273, 9.254, 11.338], [4.796, 1.503, 5.56], [9.491, 3.66, 11.482], [2.027, 4.667, 6.63], [2.681, 6.792, 10.089], [9.11, 9.296, 11.792], [4.871, 2.426, 9.893], [0.05, 9.358, 8.93], [5.584, 3.862, 9.683], [3.912, 9.782, 12.172], [6.552, 9.846, 11.886], [5.267, 7.787, 10.944], [6.69, 4.342, 6.841], [7.545, 0.778, 5.216], [4.416, 7.71, 5.945], [2.776, 3.269, 6.22], [7.956, 10.38, 11.237], [5.593, 3.934, 7.983], [2.401, 5.958, 5.662], [9.656, 5.201, 7.492], [9.346, 6.672, 6.881], [8.127, 1.449, 11.76], [8.824, 0.057, 5.945], [2.436, 2.856, 13.822], [1.902, 6.612, 11.504], [0.573, 8.24, 9.992], [1.202, 10.078, 6.037], [2.55, 5.073, 8.118], [4.798, 6.534, 8.262], [1.077, 5.222, 11.624], [4.864, 5.143, 10.427], [6.364, 1.635, 5.973], [6.978, 3.818, 10.607], [6.475, 1.238, 7.555], [8.29, 2.831, 10.826], [3.366, 1.736, 6.327], [7.773, 1.135, 8.539], [0.888, 9.844, 7.628], [4.867, 6.328, 11.574], [8.456, 7.984, 7.205], [6.737, 3.186, 5.728], [3.35, 6.546, 12.323], [7.574, 10.486, 9.666], [1.851, 8.677, 5.444], [3.931, 5.531, 14.168], [4.564, 2.194, 23.358], [5.745, 1.999, 15.312], [8.083, 3.675, 19.541], [9.895, 1.281, 17.44], [2.813, 1.045, 23.782], [8.537, 1.77, 19.118], [10.235, 0.464, 15.584], [2.811, 10.111, 22.255], [6.317, 10.11, 22.253], [3.485, 4.361, 17.709], [4.564, 3.447, 21.776], [0.91, 10.414, 17.506], [6.316, 8.737, 23.723], [9.814, 8.736, 23.734], [8.075, 8.699, 21.771], [0.686, 2.926, 17.929], [2.812, 6.298, 23.783], [5.989, 10.446, 20.058], [4.564, 0.722, 21.967], [9.812, 4.856, 22.259], [8.064, 5.975, 21.963], [6.315, 1.045, 23.781], [6.194, 6.789, 16.76], [8.011, 10.196, 19.47], [4.564, 7.444, 23.355], [4.223, 6.481, 17.079], [1.056, 8.698, 21.771], [8.066, 3.449, 21.774], [9.811, 9.904, 20.114], [4.158, 8.47, 17.812], [5.381, 2.714, 18.573], [1.063, 0.726, 21.966], [2.811, 4.858, 22.261], [4.563, 5.972, 21.968], [1.287, 3.521, 19.748], [8.905, 2.638, 16.262], [6.316, 3.486, 23.729], [2.591, 4.929, 20.177], [8.066, 0.725, 21.963], [8.44, 10.219, 17.533], [9.882, 4.401, 20.09], [1.063, 3.447, 21.779], [2.81, 8.738, 23.723], [6.314, 6.297, 23.782], [8.066, 2.192, 23.357], [6.314, 4.858, 22.258], [4.467, 4.279, 19.553], [4.565, 8.697, 21.771], [1.55, 9.338, 15.443], [3.251, 9.837, 19.982], [4.531, 2.742, 16.53], [4.666, 6.366, 19.203], [2.953, 2.378, 19.832], [3.859, 7.239, 15.252], [8.066, 7.444, 23.354], [1.898, 6.356, 17.346], [9.81, 3.484, 23.733], [1.562, 4.586, 16.548], [4.235, 0.983, 19.267], [1.06, 7.445, 23.356], [4.924, 4.74, 15.682], [9.811, 6.293, 23.783], [9.814, 10.106, 22.257], [9.814, 1.041, 23.784], [1.062, 5.973, 21.967], [5.019, 8.329, 19.548], [10.059, 4.733, 16.215], [6.404, 4.611, 20.161], [7.357, 8.404, 16.758], [2.814, 3.487, 23.734], [1.063, 2.191, 23.361], [3.499, 3.825, 13.14], [2.621, 2.849, 15.476], [1.974, 5.343, 14.776], [9.594, 5.401, 13.342], [9.099, 3.919, 16.747], [4.006, 9.72, 15.511], [7.717, 0.875, 14.788], [1.309, 8.599, 19.062], [9.232, 6.394, 10.747], [3.91, 0.936, 17.358], [7.481, 5.607, 14.972], [6.955, 8.458, 18.898], [0.781, 10.194, 16.096], [6.445, 9.515, 15.498], [0.432, 7.28, 14.829], [8.212, 4.388, 17.687], [8.74, 7.547, 15.726]]}, "structure_after_r2SCAN": {"cell_angstrom": [10.5, 10.5, 29.0], "elements": "O Si Si O O Si Si O O Si O O Si O O O O O Si O O O O O O O O O Si O O Si O O O Si Si O O O Si O O O Si O O Si O O Si Si Si O Si O O O O Si O O Si Si Si O Si Si O O O O Hf Hf O Hf Hf O O O Hf Hf O O O O O O O O O O Hf O O O Hf Hf Hf O O O O O O Hf O Hf O O O O O O O O O Hf Hf Hf O O O Hf O O O Hf O O Hf Hf Hf O O Hf O O Hf O O Hf O Hf O O O O B Sr Sr Sr Sr O Sr O B O Sr O O", "tags": "10001011111010010011000010101010111011110000100001011100011010100010011012111211221212221212222112122111222112121122222121111112121121222211112211111111111111111", "positions_angstrom": [[10.424, 10.479, 10.082], [2.773, 7.508, 6.097], [5.548, 6.995, 6.902], [3.584, 1.217, 7.842], [2.797, 1.053, 10.51], [3.217, 6.475, 8.608], [0.08, 4.335, 12.569], [2.889, 1.351, 13.274], [4.849, 10.231, 9.736], [5.141, 9.405, 11.12], [8.459, 2.373, 9.278], [2.497, 7.604, 7.697], [2.697, 0.389, 11.999], [8.548, 8.969, 5.94], [0.393, 4.509, 6.676], [0.889, 7.732, 12.192], [6.854, 7.806, 7.414], [10.115, 5.268, 9.039], [4.014, 1.119, 9.415], [5.712, 5.976, 12.852], [9.142, 8.653, 8.51], [6.147, 5.694, 6.14], [2.276, 0.732, 5.71], [8.913, 0.657, 7.477], [0.959, 3.181, 13.301], [10.33, 0.14, 5.332], [1.265, 10.201, 12.202], [8.212, 4.478, 7.383], [0.274, 9.271, 11.333], [4.796, 1.503, 5.56], [9.528, 3.629, 11.466], [2.027, 4.667, 6.63], [2.682, 6.805, 10.076], [9.111, 9.306, 11.784], [4.885, 2.415, 9.893], [0.05, 9.358, 8.93], [5.59, 3.851, 9.681], [3.9, 9.76, 12.121], [6.538, 9.845, 11.855], [5.274, 7.794, 10.875], [6.69, 4.342, 6.841], [7.545, 0.778, 5.216], [4.416, 7.71, 5.945], [2.776, 3.269, 6.22], [7.951, 10.378, 11.231], [5.593, 3.934, 7.983], [2.401, 5.958, 5.662], [9.656, 5.201, 7.492], [9.346, 6.672, 6.881], [8.123, 1.45, 11.749], [8.824, 0.057, 5.945], [2.529, 2.885, 13.763], [1.914, 6.632, 11.493], [0.578, 8.245, 9.99], [1.202, 10.078, 6.037], [2.55, 5.073, 8.118], [4.798, 6.534, 8.262], [1.098, 5.236, 11.598], [4.871, 5.143, 10.402], [6.364, 1.635, 5.973], [6.988, 3.813, 10.601], [6.475, 1.238, 7.555], [8.306, 2.832, 10.816], [3.366, 1.736, 6.327], [7.773, 1.135, 8.539], [0.888, 9.844, 7.628], [4.886, 6.346, 11.527], [8.456, 7.984, 7.205], [6.737, 3.186, 5.728], [3.375, 6.574, 12.282], [7.581, 10.484, 9.659], [1.851, 8.677, 5.444], [3.977, 5.586, 14.107], [4.687, 2.299, 23.256], [6.05, 2.374, 15.312], [8.205, 3.771, 19.451], [9.99, 1.375, 17.353], [2.936, 1.151, 23.68], [8.639, 1.865, 19.015], [10.282, 0.535, 15.487], [2.934, 10.216, 22.153], [6.439, 10.215, 22.151], [3.568, 4.392, 17.664], [4.686, 3.552, 21.674], [0.98, 10.492, 17.395], [6.438, 8.842, 23.621], [9.937, 8.841, 23.632], [8.197, 8.804, 21.67], [0.799, 3.001, 17.842], [2.934, 6.403, 23.682], [6.098, 10.539, 19.955], [4.686, 0.827, 21.866], [9.934, 4.961, 22.157], [8.186, 6.08, 21.862], [6.437, 1.15, 23.679], [6.224, 6.936, 16.645], [8.111, 10.27, 19.366], [4.686, 7.55, 23.253], [4.255, 6.566, 17.008], [1.178, 8.804, 21.67], [8.189, 3.554, 21.673], [9.927, 10.025, 20.002], [4.196, 8.563, 17.757], [5.501, 2.796, 18.511], [1.185, 0.831, 21.864], [2.933, 4.963, 22.16], [4.685, 6.077, 21.867], [1.423, 3.608, 19.659], [9.093, 2.764, 16.157], [6.438, 3.592, 23.628], [2.713, 5.02, 20.087], [8.188, 0.83, 21.861], [8.52, 10.304, 17.432], [10.003, 4.495, 19.988], [1.185, 3.552, 21.677], [2.932, 8.843, 23.621], [6.436, 6.402, 23.68], [8.188, 2.297, 23.255], [6.436, 4.964, 22.156], [4.596, 4.369, 19.481], [4.687, 8.802, 21.67], [1.543, 9.347, 15.353], [3.347, 9.95, 19.912], [4.669, 2.843, 16.485], [4.774, 6.448, 19.106], [3.057, 2.438, 19.747], [3.863, 7.299, 15.165], [8.188, 7.55, 23.252], [2.027, 6.395, 17.232], [9.932, 3.589, 23.631], [1.675, 4.613, 16.472], [4.353, 1.061, 19.163], [1.183, 7.55, 23.254], [4.942, 4.876, 15.667], [9.933, 6.398, 23.682], [9.936, 10.212, 22.155], [9.936, 1.146, 23.682], [1.184, 6.078, 21.866], [5.12, 8.411, 19.456], [10.182, 4.888, 16.195], [6.534, 4.716, 20.062], [7.393, 8.535, 16.62], [2.936, 3.592, 23.632], [1.185, 2.297, 23.259], [3.596, 3.85, 13.081], [2.736, 2.886, 15.412], [2.027, 5.344, 14.681], [9.621, 5.376, 13.309], [9.232, 4.035, 16.674], [3.993, 9.74, 15.439], [7.826, 1.004, 14.71], [1.403, 8.72, 19.017], [9.26, 6.398, 10.779], [4.075, 1.01, 17.247], [7.474, 5.596, 14.996], [7.041, 8.54, 18.788], [0.808, 10.241, 15.992], [6.457, 9.694, 15.42], [0.448, 7.263, 14.813], [8.299, 4.474, 17.587], [8.719, 7.631, 15.563]]}, "run_times": ["melt and quench of 2 cells with the learned potential PET-MAD, 64 runs (161 atoms): 2,542 to 6,473 s each on 4 vCPUs (AMD EPYC, Intel Xeon).", "r²SCAN relaxation, 127 runs (161 atoms): 115 to 875 s each on 16 vCPUs (AMD EPYC, Intel Xeon).", "HSE06 single point, 4 runs (161 atoms): 391 to 465 s each on 16 vCPUs (AMD EPYC)."]}